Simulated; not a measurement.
{"material": "amorphous Sb₂₇In₉Se₅₄S₁₀", "nominal_atomic_percent": {"In": 9.0, "S": 10.0, "Sb": 27.0, "Se": 54.0}, "how_its_cells_were_made": "A learned potential (a NEP) cooled 6 melts of about 100 atoms (starting temperature 1200 K) at 2.1 K/ps, under 0.3 GPa, and another, PET-MAD, annealed them. VASP, in r²SCAN+rVV10 without spin, then relaxed each glass's atoms and volume at 0 K. The melts were cooled under a load, which was chosen to bring six trial glasses near their measured densities. So fast a quench leaves more disorder than a real glass has, and the composition may really crystallise or unmix.", "cell": "Number 3 of 4. One cell's values scatter about the glass's.", "atoms_in_the_cell": {"In": 9, "S": 10, "Sb": 27, "Se": 54}, "structure": {"method": "A learned potential's quench, last relaxed in r²SCAN+rVV10 by our DFT code.", "cubic_cell_side_angstrom": 14.332, "positions_angstrom": {"In": [[14.22, 9.71, 8.52], [9.97, 14.23, 13.41], [5.77, 8.17, 9.07], [11.25, 9.96, 6.27], [3.4, 1.95, 12.66], [0.56, 12.45, 5.97], [11.81, 6.24, 4.8], [10.83, 8.09, 10.53], [10.11, 5.1, 1.04]], "S": [[2.69, 3.11, 3.7], [9.93, 8.99, 8.37], [4.95, 7.7, 12.44], [9.37, 9.09, 12.29], [2.61, 9.85, 2.6], [0.06, 10.14, 14.25], [6.3, 2.63, 3.56], [12.37, 7.34, 13.74], [9.27, 3.18, 9.57], [9.24, 1.79, 0.53]], "Sb": [[13.02, 5.06, 8.69], [0.8, 5.44, 2.85], [3.38, 13.09, 9.5], [8.69, 7.2, 7.13], [2.31, 1.49, 5.69], [9.26, 11.96, 3.4], [12.14, 2.83, 3.04], [3.84, 8.75, 0.12], [5.85, 13.58, 12.14], [6.99, 4.1, 9.74], [7.55, 2.63, 13.32], [11.01, 9.27, 14.21], [2.98, 6.21, 11.92], [12.34, 14.14, 10.48], [5.35, 12.54, 2.15], [8.45, 1.22, 8.34], [1.32, 2.83, 9.78], [7.88, 7.04, 13.42], [0.09, 8.28, 12.6], [1.75, 14.23, 1.44], [0.54, 12.05, 12.78], [13.96, 2.13, 13.33], [6.24, 0.79, 5.18], [11.03, 13.97, 5.97], [0.91, 9.01, 4.39], [4.67, 4.21, 4.53], [4.48, 8.85, 3.86]], "Se": [[5.46, 7.59, 1.79], [1.09, 4.98, 7.51], [2.3, 10.51, 6.11], [4.54, 4.28, 12.5], [13.89, 11.22, 3.47], [2.23, 6.69, 4.64], [10.12, 4.41, 3.59], [6.04, 10.94, 4.03], [5.19, 12.49, 7.71], [2.25, 10.11, 11.61], [8.13, 0.24, 11.54], [11.82, 10.22, 3.6], [13.73, 13.87, 0.42], [11.54, 1.79, 11.88], [7.4, 13.97, 2.95], [4.01, 6.19, 9.13], [1.56, 14.11, 8.01], [12.66, 4.24, 0.91], [0.49, 4.34, 11.73], [11.09, 5.04, 7.03], [2.0, 2.37, 0.57], [1.18, 0.78, 11.54], [13.74, 4.12, 4.68], [6.76, 11.88, 9.39], [9.03, 11.95, 0.42], [1.98, 7.06, 8.24], [9.64, 5.11, 12.66], [13.35, 2.48, 8.57], [2.85, 12.78, 13.87], [12.89, 11.75, 7.54], [10.26, 13.73, 8.89], [9.45, 1.68, 5.96], [6.6, 8.69, 6.7], [4.7, 0.99, 10.33], [11.33, 5.6, 11.01], [7.67, 6.58, 10.09], [5.76, 10.17, 10.69], [6.74, 11.54, 0.06], [4.71, 3.02, 6.91], [12.88, 9.7, 10.75], [9.27, 12.0, 6.13], [2.34, 10.14, 9.23], [13.33, 7.43, 2.89], [13.47, 8.19, 6.5], [11.52, 12.46, 12.33], [2.01, 6.9, 0.13], [5.5, 1.01, 14.16], [7.42, 4.76, 0.73], [3.89, 13.96, 4.79], [0.19, 0.39, 4.69], [6.93, 3.95, 7.11], [9.33, 7.73, 1.27], [9.77, 8.07, 4.88], [10.95, 13.88, 3.24]]}}, "density": {"method": "The volume that VASP's r²SCAN+rVV10 gave after the learned potential's quench.", "known_error": "It was about 4% under the measured density in 32 chalcogenide glasses and films.", "g_per_cm3": 5.02}, "thermal_conductivity": {"method": "Calculated by the harmonic theory of Allen and Feldman, in r²SCAN+rVV10 without spin, by our plane-wave PAW DFT code. That relaxed the cell's atoms again at its volume, to 0.003 eV/Å, and found its force constants by perturbation theory, at 300 eV and Γ. They were interpolated to 4×4×4 wavevectors. The long-ranged forces of the Born charges are left out in this cell, where the filled and empty levels at that k-point, which may be a defect's, lie within 0.5 eV, and the levels there are smeared by 0.05 eV. A mode's diffusivity sums its couplings to the others by the heat flux, and we gave that sum's delta function a Gaussian's standard deviation of 0.38 meV, which is four spacings of the lower half of the modes. The modes have Bose–Einstein statistics, and the structure is frozen at every temperature. Anharmonicity, the long free paths of sound waves, any electrons' heat and a film's interfaces are left out.", "known_error": "It usually reads low, and it failed its check on changes. For about 35 chalcogenide glasses and films at room temperature, it gave a median of about 0.75 of the measured value, and 0.6 to 1.15 for eight in ten. Most bulk selenides read about 0.7, as did Ge₂Sb₂Te₅, the best-measured film, while one laboratory's films and two Te-rich glasses mostly read high. It followed the changes among bulk Ge–Ga–Se glasses, but among like tellurides it did worse than assuming none. Other temperatures are unchecked, and many such glasses soften or crystallise below 600 K.", "at_300_k_w_per_m_k": 0.157, "along_x_y_and_z_at_300_k_w_per_m_k": [0.165, 0.155, 0.152], "by_temperature_w_per_m_k": {"100 K": 0.141, "150 K": 0.15, "200 K": 0.154, "250 K": 0.156, "300 K": 0.157, "400 K": 0.158, "500 K": 0.159, "600 K": 0.159}}, "notes_on_the_results": {"remarks": ["4 of the 6 melts showed Bragg peaks at first, and ended amorphous only when cooled again, faster.", "2 of the 6 melts ended with crystallites or stacked layers, and are left out."]}, "run_times": ["r²SCAN+rVV10 relaxation, perturbation theory and Allen–Feldman sums in our DFT code (100 atoms): 922 s on 16 vCPUs (AMD EPYC)."]}